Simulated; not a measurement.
{"formula": "CsBiCdTe3", "space_group": "Cmcm", "property": "spin–orbit splittings at the band edges", "method": {"name": "r²SCAN with spin–orbit coupling", "program": "dft", "known_error": "In our tests on 11 semiconductors with no atom heavier than tellurium, r²SCAN's split-off energies were typically 5% under the measured ones (in Carrier and Wei, arXiv:cond-mat/0403409), while its gaps are usually too narrow, and its spin splittings have had only one test against measurement (Sakano et al., arXiv:1205.3005)."}, "notes": ["The bands, and so the gap, were made self-consistent with spin–orbit coupling, with no atom moved.", "The crystal has an inversion, which with time reversal keeps every level twofold, so no band's spins are split.", "Coordinates of k are in the reciprocal axes of the conventional cell.", "The remaining notes are on the crystal's structure and ground state.", "The ground state's two gaps alone don't show whether spin–orbit coupling has inverted the bands.", "Without spin–orbit coupling, the gap in r²SCAN+rVV10 of a compound of Pb, Bi or Po can be far wider than the real one, as it is in PbTe and Bi₂Te₃.", "With spin–orbit coupling a gap in r²SCAN+rVV10 is usually too narrow, unless the bands are inverted, so it needn't be nearer the real one than the gap without."], "caution": "Some of these results are doubtful; see the notes after them.", "structure": {"cell": {"a": 4.581, "b": 16.568, "c": 11.889}, "sites": [["Cs", "4c", 0, 0.2528, 0.25], ["Bi", "4a", 0, 0, 0], ["Cd", "4c", 0, 0.544, 0.25], ["Te", "4c", 0, 0.9379, 0.25], ["Te", "8f", 0, 0.3717, 0.5445]], "relaxed_in": "r²SCAN+rVV10", "starting_structure": "a calculated one, made by putting other elements into a structure from the Materials Project or the Crystallography Open Database and relaxing it with the learned potential PET-OMat"}, "values": {"r²SCAN_gap_without_the_coupling_eV": 1.04, "r²SCAN_gap_with_the_coupling_eV": 0.53, "valence_top_at": "near k = (0.24, 0, 0)", "conduction_bottom_at": "zone-boundary point k = (0, 1, 0)", "valence_spin_splitting_meV": 0, "valence_spin_splitting_coefficient_α_eV_Å": 0, "conduction_spin_splitting_meV": 0, "conduction_spin_splitting_coefficient_α_eV_Å": 0}, "ground_state": {"method": "r²SCAN+rVV10", "program": "dft", "energy_above_hull_meV_per_atom": 0, "magnetic_order": "none"}, "notes_on_the_results": {"notes": ["In so narrow a gap the coupling may have inverted the bands, which this calculation doesn't check.", "Without the coupling, the conduction edge at the zone-boundary point k = (0, 1, 0) has three levels within 940 meV. With it, the second pair of levels there lies 932 meV higher than the first, and the third 1.39 eV higher. The closest fit to one threefold level has a split-off energy of 864 meV. That doesn't count as a value, since levels so far apart may be unrelated, and fit by chance.", "Without the coupling, the valence edge isn't a threefold level that lies clear of the other bands, so it gets no split-off energy."]}, "run_times": {"this_property": ["r²SCAN single point, 2 runs (12 atoms): 12 s (24 k-points) and 41 s (96 k-points) on 4 vCPUs (Intel Xeon).", "r²SCAN single point with band energies, 3 runs (12 atoms, 24 k-points): from 9 s (bands at 10 k-points) to 37 s (bands at 49 k-points) on 4 vCPUs, summing to 68 s.", "r²SCAN+SOC single point with band energies (12 atoms, 24 k-points, with a search for the band edges over many further k-points): 15 s on 16 vCPUs (AMD EPYC).", "Together these used 12 vCPU-minutes."]}}